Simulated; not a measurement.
{"formula": "TiSn6F16", "space_group": "C2/c", "property": "infrared spectrum", "method": {"name": "r²SCAN+rVV10, from the harmonic vibrations at Γ and the Born charges, with the response to a field in r²SCAN", "program": "dft", "known_error": "In our tests of r²SCAN on 200 measured infrared and Raman lines of 41 crystals, half of the frequencies were within 1.6% and nine in ten within 7%, soft ones worst, but no intensity was compared with a measurement."}, "notes": ["By symmetry, the optical modes are 34Ag + 35Bg, seen in Raman spectra alone; and 33Au + 33Bu, seen in infrared spectra alone.", "Only a few kinds of bond are examined in naming a mode's motion, so it may also stretch others.", "The lines are at their harmonic, transverse frequencies. Stability away from Γ wasn't calculated. Intensities are areas, averaged over directions and for a mole of the formula as it's written. A relative one has the largest as 100, and is null where symmetry forbids the line. Brackets give the direction of the field that is absorbed. Only the main shares of the kinetic energy are given.", "The values leave out spin–orbit coupling.", "The remaining notes are on the crystal's structure and ground state.", "The gap of a halide in r²SCAN+rVV10 is typically 25 to 35% too narrow, by our tests."], "caution": "Some of these results are doubtful; see the notes after them.", "values": {"infrared_active_lines": 66, "strongest_line_cm-1": 385, "its_intensity_km_per_mol": 1412, "total_intensity_km_per_mol": 10738, "highest_polar_longitudinal_frequency_cm-1": 615, "lines": [{"frequency_cm-1": 14, "symmetry": "Bg", "relative_intensity": null, "raman_active": true, "kinetic_energy": "Sn 51%, F 49%"}, {"frequency_cm-1": 24, "symmetry": "Ag", "relative_intensity": null, "raman_active": true, "kinetic_energy": "Sn 76%, F 24%"}, {"frequency_cm-1": 34, "symmetry": "Bg", "relative_intensity": null, "raman_active": true, "kinetic_energy": "Sn 55%, F 44%"}, {"frequency_cm-1": 35, "symmetry": "Bu (⊥ b)", "relative_intensity": 0, "raman_active": false, "kinetic_energy": "F 82%, Sn 18%"}, {"frequency_cm-1": 42, "symmetry": "Bu (⊥ b)", "relative_intensity": 6, "raman_active": false, "kinetic_energy": "Sn 73%, F 25%"}, {"frequency_cm-1": 43, "symmetry": "Ag", "relative_intensity": null, "raman_active": true, "kinetic_energy": "F 79%, Sn 20%"}, {"frequency_cm-1": 43, "symmetry": "Bg", "relative_intensity": null, "raman_active": true, "kinetic_energy": "Sn 52%, F 42%"}, {"frequency_cm-1": 47, "symmetry": "Au (∥ b)", "relative_intensity": 0, "raman_active": false, "kinetic_energy": "Sn 51%, F 49%"}, {"frequency_cm-1": 48, "symmetry": "Bu (⊥ b)", "relative_intensity": 3, "raman_active": false, "kinetic_energy": "F 92%"}, {"frequency_cm-1": 51, "symmetry": "Au (∥ b)", "relative_intensity": 10, "raman_active": false, "kinetic_energy": "Sn 68%, F 29%"}, {"frequency_cm-1": 52, "symmetry": "Bg", "relative_intensity": null, "raman_active": true, "kinetic_energy": "F 57%, Sn 43%"}, {"frequency_cm-1": 52, "symmetry": "Ag", "relative_intensity": null, "raman_active": true, "kinetic_energy": "Sn 48%, F 43%"}, {"frequency_cm-1": 53, "symmetry": "Ag", "relative_intensity": null, "raman_active": true, "kinetic_energy": "Sn 82%, F 18%"}, {"frequency_cm-1": 55, "symmetry": "Au (∥ b)", "relative_intensity": 4, "raman_active": false, "kinetic_energy": "Sn 64%, F 35%"}, {"frequency_cm-1": 56, "symmetry": "Bg", "relative_intensity": null, "raman_active": true, "kinetic_energy": "F 64%, Sn 24%"}, {"frequency_cm-1": 61, "symmetry": "Bg", "relative_intensity": null, "raman_active": true, "kinetic_energy": "F 54%, Sn 42%"}, {"frequency_cm-1": 66, "symmetry": "Ag", "relative_intensity": null, "raman_active": true, "kinetic_energy": "Sn 58%, F 36%"}, {"frequency_cm-1": 66, "symmetry": "Au (∥ b)", "relative_intensity": 7, "raman_active": false, "kinetic_energy": "F 49%, Sn 40%"}, {"frequency_cm-1": 67, "symmetry": "Bu (⊥ b)", "relative_intensity": 13, "raman_active": false, "kinetic_energy": "F 60%, Sn 28%"}, {"frequency_cm-1": 68, "symmetry": "Bg", "relative_intensity": null, "raman_active": true, "kinetic_energy": "Sn 52%, F 45%"}, {"frequency_cm-1": 69, "symmetry": "Bu (⊥ b)", "relative_intensity": 6, "raman_active": false, "kinetic_energy": "F 61%, Sn 36%"}, {"frequency_cm-1": 70, "symmetry": "Ag", "relative_intensity": null, "raman_active": true, "kinetic_energy": "Sn 74%, F 24%"}, {"frequency_cm-1": 74, "symmetry": "Bu (⊥ b)", "relative_intensity": 11, "raman_active": false, "kinetic_energy": "F 58%, Sn 36%"}, {"frequency_cm-1": 74, "symmetry": "Au (∥ b)", "relative_intensity": 0, "raman_active": false, "kinetic_energy": "Sn 67%, F 33%"}, {"frequency_cm-1": 79, "symmetry": "Ag", "relative_intensity": null, "raman_active": true, "kinetic_energy": "F 62%, Sn 37%"}, {"frequency_cm-1": 80, "symmetry": "Bg", "relative_intensity": null, "raman_active": true, "kinetic_energy": "F 47%, Sn 45%"}, {"frequency_cm-1": 80, "symmetry": "Au (∥ b)", "relative_intensity": 0, "raman_active": false, "kinetic_energy": "Sn 54%, F 46%"}, {"frequency_cm-1": 81, "symmetry": "Bu (⊥ b)", "relative_intensity": 4, "raman_active": false, "kinetic_energy": "Sn 66%, F 34%"}, {"frequency_cm-1": 83, "symmetry": "Bg", "relative_intensity": null, "raman_active": true, "kinetic_energy": "Sn 75%, F 24%"}, {"frequency_cm-1": 92, "symmetry": "Ag", "relative_intensity": null, "raman_active": true, "kinetic_energy": "Sn 68%, F 31%"}, {"frequency_cm-1": 94, "symmetry": "Bu (⊥ b)", "relative_intensity": 9, "raman_active": false, "kinetic_energy": "Sn 65%, F 33%"}, {"frequency_cm-1": 94, "symmetry": "Au (∥ b)", "relative_intensity": 10, "raman_active": false, "kinetic_energy": "Sn 68%, F 32%"}, {"frequency_cm-1": 95, "symmetry": "Bg", "relative_intensity": null, "raman_active": true, "kinetic_energy": "Sn 56%, F 43%"}, {"frequency_cm-1": 102, "symmetry": "Au (∥ b)", "relative_intensity": 0, "raman_active": false, "kinetic_energy": "Sn 55%, F 45%"}, {"frequency_cm-1": 103, "symmetry": "Ag", "relative_intensity": null, "raman_active": true, "kinetic_energy": "Sn 63%, F 37%"}, {"frequency_cm-1": 107, "symmetry": "Bu (⊥ b)", "relative_intensity": 4, "raman_active": false, "kinetic_energy": "Sn 50%, F 49%"}, {"frequency_cm-1": 107, "symmetry": "Ag", "relative_intensity": null, "raman_active": true, "kinetic_energy": "Sn 72%, F 28%"}, {"frequency_cm-1": 108, "symmetry": "Au (∥ b)", "relative_intensity": 0, "raman_active": false, "kinetic_energy": "Sn 61%, F 39%"}, {"frequency_cm-1": 112, "symmetry": "Bg", "relative_intensity": null, "raman_active": true, "kinetic_energy": "Sn 62%, F 34%"}, {"frequency_cm-1": 112, "symmetry": "Ag", "relative_intensity": null, "raman_active": true, "kinetic_energy": "F 79%, Sn 20%"}, {"frequency_cm-1": 114, "symmetry": "Bg", "relative_intensity": null, "raman_active": true, "kinetic_energy": "F 52%, Sn 47%"}, {"frequency_cm-1": 115, "symmetry": "Bu (⊥ b)", "relative_intensity": 1, "raman_active": false, "kinetic_energy": "Sn 61%, F 38%"}, {"frequency_cm-1": 117, "symmetry": "Bg", "relative_intensity": null, "raman_active": true, "kinetic_energy": "Sn 63%, F 33%"}, {"frequency_cm-1": 117, "symmetry": "Au (∥ b)", "relative_intensity": 0, "raman_active": false, "kinetic_energy": "Sn 53%, F 46%"}, {"frequency_cm-1": 117, "symmetry": "Bu (⊥ b)", "relative_intensity": 4, "raman_active": false, "kinetic_energy": "Sn 55%, F 44%"}, {"frequency_cm-1": 123, "symmetry": "Bu (⊥ b)", "relative_intensity": 2, "raman_active": false, "kinetic_energy": "Sn 56%, F 43%"}, {"frequency_cm-1": 125, "symmetry": "Ag", "relative_intensity": null, "raman_active": true, "kinetic_energy": "Sn 57%, F 43%"}, {"frequency_cm-1": 134, "symmetry": "Bu (⊥ b)", "relative_intensity": 1, "raman_active": false, "kinetic_energy": "F 48%, Sn 46%"}, {"frequency_cm-1": 135, "symmetry": "Au (∥ b)", "relative_intensity": 0, "raman_active": false, "kinetic_energy": "F 51%, Sn 47%"}, {"frequency_cm-1": 139, "symmetry": "Bg", "relative_intensity": null, "raman_active": true, "kinetic_energy": "F 60%, Sn 39%"}, {"frequency_cm-1": 139, "symmetry": "Au (∥ b)", "relative_intensity": 0, "raman_active": false, "kinetic_energy": "F 68%, Sn 32%"}, {"frequency_cm-1": 140, "symmetry": "Ag", "relative_intensity": null, "raman_active": true, "kinetic_energy": "Sn 51%, F 47%"}, {"frequency_cm-1": 146, "symmetry": "Ag", "relative_intensity": null, "raman_active": true, "kinetic_energy": "F 81%, Sn 18%"}, {"frequency_cm-1": 147, "symmetry": "Au (∥ b)", "relative_intensity": 0, "raman_active": false, "kinetic_energy": "F 80%, Sn 20%"}, {"frequency_cm-1": 148, "symmetry": "Bg", "relative_intensity": null, "raman_active": true, "kinetic_energy": "F 73%, Sn 27%"}, {"frequency_cm-1": 148, "symmetry": "Ag", "relative_intensity": null, "raman_active": true, "kinetic_energy": "F 86%"}, {"frequency_cm-1": 150, "symmetry": "Au (∥ b)", "relative_intensity": 0, "raman_active": false, "kinetic_energy": "F 98%"}, {"frequency_cm-1": 152, "symmetry": "Bu (⊥ b)", "relative_intensity": 0, "raman_active": false, "kinetic_energy": "F 78%, Sn 22%"}, {"frequency_cm-1": 155, "symmetry": "Bg", "relative_intensity": null, "raman_active": true, "kinetic_energy": "F 74%, Sn 25%"}, {"frequency_cm-1": 166, "symmetry": "Au (∥ b)", "relative_intensity": 0, "raman_active": false, "kinetic_energy": "F 89%"}, {"frequency_cm-1": 168, "symmetry": "Bu (⊥ b)", "relative_intensity": 33, "raman_active": false, "kinetic_energy": "F 88%"}, {"frequency_cm-1": 171, "symmetry": "Au (∥ b)", "relative_intensity": 1, "raman_active": false, "kinetic_energy": "F 93%"}, {"frequency_cm-1": 172, "symmetry": "Ag", "relative_intensity": null, "raman_active": true, "kinetic_energy": "F 80%, Sn 20%"}, {"frequency_cm-1": 173, "symmetry": "Bg", "relative_intensity": null, "raman_active": true, "kinetic_energy": "F 90%"}, {"frequency_cm-1": 185, "symmetry": "Ag", "relative_intensity": null, "raman_active": true, "kinetic_energy": "F 86%"}, {"frequency_cm-1": 186, "symmetry": "Bg", "relative_intensity": null, "raman_active": true, "kinetic_energy": "F 97%"}, {"frequency_cm-1": 187, "symmetry": "Bu (⊥ b)", "relative_intensity": 11, "raman_active": false, "kinetic_energy": "F 87%"}, {"frequency_cm-1": 187, "symmetry": "Au (∥ b)", "relative_intensity": 0, "raman_active": false, "kinetic_energy": "F 76%, Sn 24%"}, {"frequency_cm-1": 193, "symmetry": "Bu (⊥ b)", "relative_intensity": 26, "raman_active": false, "kinetic_energy": "F 85%"}, {"frequency_cm-1": 195, "symmetry": "Bg", "relative_intensity": null, "raman_active": true, "kinetic_energy": "F 89%"}, {"frequency_cm-1": 199, "symmetry": "Ag", "relative_intensity": null, "raman_active": true, "kinetic_energy": "F 96%"}, {"frequency_cm-1": 202, "symmetry": "Bu (⊥ b)", "relative_intensity": 3, "raman_active": false, "kinetic_energy": "F 88%"}, {"frequency_cm-1": 209, "symmetry": "Bg", "relative_intensity": null, "raman_active": true, "kinetic_energy": "F 86%"}, {"frequency_cm-1": 211, "symmetry": "Ag", "relative_intensity": null, "raman_active": true, "kinetic_energy": "F 94%"}, {"frequency_cm-1": 222, "symmetry": "Au (∥ b)", "relative_intensity": 31, "raman_active": false, "kinetic_energy": "F 84%, Sn 16%"}, {"frequency_cm-1": 230, "symmetry": "Bu (⊥ b)", "relative_intensity": 2, "raman_active": false, "kinetic_energy": "F 91%"}, {"frequency_cm-1": 234, "symmetry": "Ag", "relative_intensity": null, "raman_active": true, "kinetic_energy": "F 91%"}, {"frequency_cm-1": 239, "symmetry": "Au (∥ b)", "relative_intensity": 14, "raman_active": false, "kinetic_energy": "F 91%"}, {"frequency_cm-1": 241, "symmetry": "Bg", "relative_intensity": null, "raman_active": true, "kinetic_energy": "F 84%"}, {"frequency_cm-1": 247, "symmetry": "Au (∥ b)", "relative_intensity": 0, "raman_active": false, "kinetic_energy": "F 88%"}, {"frequency_cm-1": 251, "symmetry": "Bg", "relative_intensity": null, "raman_active": true, "kinetic_energy": "F 82%"}, {"frequency_cm-1": 251, "symmetry": "Bu (⊥ b)", "relative_intensity": 7, "raman_active": false, "kinetic_energy": "F 84%"}, {"frequency_cm-1": 252, "symmetry": "Ag", "relative_intensity": null, "raman_active": true, "kinetic_energy": "F 89%"}, {"frequency_cm-1": 256, "symmetry": "Au (∥ b)", "relative_intensity": 9, "raman_active": false, "kinetic_energy": "F 94%"}, {"frequency_cm-1": 257, "symmetry": "Bu (⊥ b)", "relative_intensity": 3, "raman_active": false, "kinetic_energy": "F 92%"}, {"frequency_cm-1": 261, "symmetry": "Bg", "relative_intensity": null, "raman_active": true, "kinetic_energy": "F 97%"}, {"frequency_cm-1": 262, "symmetry": "Ag", "relative_intensity": null, "raman_active": true, "kinetic_energy": "F 91%"}, {"frequency_cm-1": 264, "symmetry": "Au (∥ b)", "relative_intensity": 1, "raman_active": false, "kinetic_energy": "F 92%"}, {"frequency_cm-1": 270, "symmetry": "Bu (⊥ b)", "relative_intensity": 9, "raman_active": false, "kinetic_energy": "F 70%, Ti 23%"}, {"frequency_cm-1": 273, "symmetry": "Au (∥ b)", "relative_intensity": 29, "raman_active": false, "kinetic_energy": "F 84%"}, {"frequency_cm-1": 274, "symmetry": "Ag", "relative_intensity": null, "raman_active": true, "kinetic_energy": "F 94%"}, {"frequency_cm-1": 277, "symmetry": "Ag", "relative_intensity": null, "raman_active": true, "kinetic_energy": "F 81%"}, {"frequency_cm-1": 277, "symmetry": "Bg", "relative_intensity": null, "raman_active": true, "kinetic_energy": "F 78%, Ti 18%"}, {"frequency_cm-1": 282, "symmetry": "Au (∥ b)", "relative_intensity": 0, "raman_active": false, "kinetic_energy": "F 81%, Ti 16%"}, {"frequency_cm-1": 285, "symmetry": "Ag", "relative_intensity": null, "raman_active": true, "kinetic_energy": "F 79%"}, {"frequency_cm-1": 285, "symmetry": "Bu (⊥ b)", "relative_intensity": 0, "raman_active": false, "kinetic_energy": "F 85%"}, {"frequency_cm-1": 285, "symmetry": "Bg", "relative_intensity": null, "raman_active": true, "kinetic_energy": "F 72%"}, {"frequency_cm-1": 294, "symmetry": "Au (∥ b)", "relative_intensity": 10, "raman_active": false, "kinetic_energy": "F 87%"}, {"frequency_cm-1": 299, "symmetry": "Bg", "relative_intensity": null, "raman_active": true, "kinetic_energy": "F 77%, Ti 15%"}, {"frequency_cm-1": 300, "symmetry": "Bu (⊥ b)", "relative_intensity": 62, "raman_active": false, "kinetic_energy": "F 74%"}, {"frequency_cm-1": 305, "symmetry": "Ag", "relative_intensity": null, "raman_active": true, "kinetic_energy": "F 85%"}, {"frequency_cm-1": 308, "symmetry": "Bu (⊥ b)", "relative_intensity": 6, "raman_active": false, "kinetic_energy": "F 83%"}, {"frequency_cm-1": 325, "symmetry": "Ag", "relative_intensity": null, "raman_active": true, "kinetic_energy": "F 97%"}, {"frequency_cm-1": 325, "symmetry": "Au (∥ b)", "relative_intensity": 0, "raman_active": false, "kinetic_energy": "F 95%"}, {"frequency_cm-1": 332, "symmetry": "Bu (⊥ b)", "relative_intensity": 64, "raman_active": false, "kinetic_energy": "F 95%"}, {"frequency_cm-1": 333, "symmetry": "Bg", "relative_intensity": null, "raman_active": true, "kinetic_energy": "F 95%"}, {"frequency_cm-1": 342, "symmetry": "Bg", "relative_intensity": null, "raman_active": true, "kinetic_energy": "F 92%"}, {"frequency_cm-1": 345, "symmetry": "Bg", "relative_intensity": null, "raman_active": true, "kinetic_energy": "F 83%, Sn 16%"}, {"frequency_cm-1": 347, "symmetry": "Au (∥ b)", "relative_intensity": 9, "raman_active": false, "kinetic_energy": "F 90%"}, {"frequency_cm-1": 351, "symmetry": "Ag", "relative_intensity": null, "raman_active": true, "kinetic_energy": "F 92%"}, {"frequency_cm-1": 357, "symmetry": "Bu (⊥ b)", "relative_intensity": 19, "raman_active": false, "kinetic_energy": "F 94%"}, {"frequency_cm-1": 358, "symmetry": "Ag", "relative_intensity": null, "raman_active": true, "kinetic_energy": "F 93%"}, {"frequency_cm-1": 362, "symmetry": "Bu (⊥ b)", "relative_intensity": 5, "raman_active": false, "kinetic_energy": "F 93%"}, {"frequency_cm-1": 385, "symmetry": "Bg", "relative_intensity": null, "raman_active": true, "kinetic_energy": "F 89%"}, {"frequency_cm-1": 385, "symmetry": "Bu (⊥ b)", "relative_intensity": 100, "raman_active": false, "kinetic_energy": "F 90%"}, {"frequency_cm-1": 387, "symmetry": "Au (∥ b)", "relative_intensity": 13, "raman_active": false, "kinetic_energy": "F 93%"}, {"frequency_cm-1": 409, "symmetry": "Bg", "relative_intensity": null, "raman_active": true, "kinetic_energy": "F 93%"}, {"frequency_cm-1": 424, "symmetry": "Ag", "relative_intensity": null, "raman_active": true, "kinetic_energy": "F 92%"}, {"frequency_cm-1": 435, "symmetry": "Bg", "relative_intensity": null, "raman_active": true, "kinetic_energy": "F 91%"}, {"frequency_cm-1": 442, "symmetry": "Au (∥ b)", "relative_intensity": 1, "raman_active": false, "kinetic_energy": "F 91%"}, {"frequency_cm-1": 453, "symmetry": "Ag", "relative_intensity": null, "raman_active": true, "kinetic_energy": "F 96%", "motion": "stretches Ti–F"}, {"frequency_cm-1": 454, "symmetry": "Au (∥ b)", "relative_intensity": 0, "raman_active": false, "kinetic_energy": "F 91%"}, {"frequency_cm-1": 458, "symmetry": "Bu (⊥ b)", "relative_intensity": 3, "raman_active": false, "kinetic_energy": "F 93%"}, {"frequency_cm-1": 465, "symmetry": "Bg", "relative_intensity": null, "raman_active": true, "kinetic_energy": "F 98%", "motion": "stretches Ti–F"}, {"frequency_cm-1": 467, "symmetry": "Bu (⊥ b)", "relative_intensity": 0, "raman_active": false, "kinetic_energy": "F 97%", "motion": "stretches Ti–F"}, {"frequency_cm-1": 474, "symmetry": "Ag", "relative_intensity": null, "raman_active": true, "kinetic_energy": "F 92%"}, {"frequency_cm-1": 495, "symmetry": "Au (∥ b)", "relative_intensity": 0, "raman_active": false, "kinetic_energy": "F 97%", "motion": "stretches Ti–F"}, {"frequency_cm-1": 527, "symmetry": "Bu (⊥ b)", "relative_intensity": 77, "raman_active": false, "kinetic_energy": "F 54%, Ti 45%", "motion": "stretches Ti–F"}, {"frequency_cm-1": 543, "symmetry": "Au (∥ b)", "relative_intensity": 75, "raman_active": false, "kinetic_energy": "F 54%, Ti 45%", "motion": "stretches Ti–F"}, {"frequency_cm-1": 544, "symmetry": "Bg", "relative_intensity": null, "raman_active": true, "kinetic_energy": "F 54%, Ti 44%", "motion": "stretches Ti–F"}, {"frequency_cm-1": 547, "symmetry": "Ag", "relative_intensity": null, "raman_active": true, "kinetic_energy": "F 54%, Ti 44%", "motion": "stretches Ti–F"}, {"frequency_cm-1": 582, "symmetry": "Bu (⊥ b)", "relative_intensity": 35, "raman_active": false, "kinetic_energy": "F 57%, Ti 42%", "motion": "stretches Ti–F"}, {"frequency_cm-1": 587, "symmetry": "Bg", "relative_intensity": null, "raman_active": true, "kinetic_energy": "F 57%, Ti 41%", "motion": "stretches Ti–F"}, {"frequency_cm-1": 604, "symmetry": "Au (∥ b)", "relative_intensity": 2, "raman_active": false, "kinetic_energy": "F 99%", "motion": "stretches Ti–F"}, {"frequency_cm-1": 604, "symmetry": "Ag", "relative_intensity": null, "raman_active": true, "kinetic_energy": "F 99%", "motion": "stretches Ti–F"}]}, "structure": {"cell": {"a": 17.811, "b": 7.586, "c": 10.885, "beta": 90.97}, "sites": [["Ti", "4e", 0, 0.1709, 0.25], ["Sn", "8f", 0.0702, 0.331, 0.8929], ["Sn", "8f", 0.1437, 0.1048, 0.5295], ["Sn", "8f", 0.2073, 0.4103, 0.179], ["F", "8f", 0.0419, 0.1671, 0.093], ["F", "8f", 0.068, 0.346, 0.3008], ["F", "8f", 0.069, 0.0023, 0.797], ["F", "8f", 0.1307, 0.4947, 0.0116], ["F", "8f", 0.1504, 0.3594, 0.7504], ["F", "8f", 0.1607, 0.1593, 0.9541], ["F", "8f", 0.2202, 0.0068, 0.6575], ["F", "8f", 0.235, 0.1319, 0.4053]], "relaxed_in": "r²SCAN+rVV10", "starting_structure": "a calculated one from the Materials Project"}, "ground_state": {"method": "r²SCAN+rVV10", "program": "dft", "energy_above_hull_meV_per_atom": 0, "magnetic_order": "none"}, "notes_on_the_results": {"notes": ["The Born charges, as means over directions and each element's atoms, are 5.28 for Ti, 3.14 for Sn and −1.51 for F. A line's dipole needn't follow from the mean Born charges, since their principal values run from −2.99 to −0.44 for F.", "The lowest vibration at Γ, at 14 cm⁻¹, is too near zero to tell whether the crystal would distort."]}, "run_times": {"this_property": ["r²SCAN+rVV10 finite-difference Γ-point phonons with their ground state (46 atoms, 24 k-points): 25 min on 16 vCPUs (Intel Xeon).", "r²SCAN DFPT permittivity and Born charges with their ground state (46 atoms, 24 k-points, further k-points of its own for the field's response): 98 s on 16 vCPUs (AMD EPYC).", "Together these used 7.1 vCPU-hours."]}}